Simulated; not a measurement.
{"formula": "NaMgRhF6", "space_group": "P-31c", "property": "band gap under pressure", "method": {"name": "r²SCAN, from cells of slightly less and more volume with the shape and atoms relaxed, at 0 K", "program": "dft", "known_error": "In our tests of r²SCAN on nine mostly stiff crystals without moments, the gap's dE/d ln V was on average 1.0 eV from the measured one and its dE/dP 7 meV per GPa, though a soft crystal's error per GPa can be many times that."}, "notes": ["The remaining notes are on the crystal's structure and ground state.", "In our tests on compounds of Rh, Ir, Pd, Pt or Au with oxygen or a halogen, the gap in r²SCAN was typically 30 to 50% narrower than HSE06's, which may itself be too wide."], "caution": "Some of these results are doubtful; see the notes after them.", "values": {"gap_slope_with_pressure_meV_per_GPa": 14.7, "gap_slope_with_log_volume_eV": -0.61, "least_direct_gap_slope_with_log_volume_eV": -0.6, "hydrostatic_bulk_modulus_GPa": 41.3}, "structure": {"cell": {"a": 5.221, "c": 9.67}, "sites": [["Na", "2b", 0, 0, 0], ["Mg", "2c", "1/3", "2/3", 0.25], ["Rh", "2d", "2/3", "1/3", 0.25], ["F", "12i", 0.0012, 0.3551, 0.6407]], "relaxed_in": "r²SCAN", "starting_structure": "a calculated one from the Alexandria database"}, "ground_state": {"method": "r²SCAN", "program": "dft", "energy_above_hull_meV_per_atom": 8, "band_gap_eV": 2.81, "magnetic_order": "none"}, "notes_on_the_results": {"notes": ["With 2% less and more volume (steps of 0.02 in ln V), and the shape and atoms relaxed, the pressure changes by +0.89 and −0.77 GPa, which is a bulk modulus of 41.3 GPa. Each 1% of volume changes a by 0.10% and c by 0.79%.", "The r²SCAN gap changes by +13 meV when squeezed and by −11 meV when stretched, so dE/d ln V is −0.61 eV and dE/dP is 14.7 meV per GPa.", "The gap stays direct, so the least direct gap has nearly the same slope.", "A slope of under 1 eV in the volume is within the method's error, so even its sign is unsure."]}, "run_times": {"this_property": ["r²SCAN relaxation in a fixed cell, 5 runs (18 atoms, 196 k-points): from 4 s (1 step) to 15 s (3 steps) on 16 vCPUs, summing to 50 s.", "r²SCAN single point with band energies, 3 runs (18 atoms, 48 k-points, bands at 32 k-points): 6 s each on 4 vCPUs (AMD EPYC), summing to 18 s.", "Together these used 15 vCPU-minutes."]}}